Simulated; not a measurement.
{"formula": "BaHf4N6", "space_group": "Cmcm", "property": "effective masses", "method": {"name": "r²SCAN without spin–orbit coupling or phonons, as the bare bands' conductivity masses, averaged over each edge's carriers at 300 K", "program": "The DFT code and BoltzTraP2 26.3.1", "known_error": "In our tests against HSE06 with spin–orbit coupling, r²SCAN's mean masses were 8% off for the electrons of 12 semiconductors and 13% off for the holes of nine, which were mostly too light."}, "notes": ["A carrier's mass is the harmonic mean over directions.", "The distance to the next band is the least at one k-point, among the states within 0.1 eV of the edge.", "Coordinates of k are in the reciprocal axes of the conventional cell."], "values": {"electron_mass_mₑ": 0.73, "electron_masses_by_direction_mₑ": {"along a": 0.34, "along c": 1.7, "along b": 1.9}, "electron_density_of_states_mass_mₑ": 1.0, "effective_density_of_conduction_states_at_300_K_per_cm3": 2.5e+19, "conduction_bottom_at": "zone-boundary point k = (0, 1, 0)", "distance_to_the_next_conduction_band_eV": 0.0, "hole_mass_mₑ": 1.5, "hole_masses_by_direction_mₑ": {"along a": 0.65, "along b": 2.5, "along c": 6.9}, "hole_density_of_states_mass_mₑ": 2.6, "effective_density_of_valence_states_at_300_K_per_cm3": 1e+20, "valence_top_at": "zone-boundary point k = (0, 1, 0)", "distance_to_the_next_valence_band_eV": 0.0}, "structure": {"cell": {"a": 3.228, "b": 10.766, "c": 17.15}, "sites": [["Ba", "4c", 0, 0.1504, 0.25], ["Hf", "8f", 0, 0.1019, 0.6364], ["Hf", "8f", 0, 0.369, 0.5451], ["N", "4a", 0, 0, 0], ["N", "4c", 0, 0.8457, 0.25], ["N", "8f", 0, 0.2634, 0.0783], ["N", "8f", 0, 0.4766, 0.6432]], "relaxed_in": "r²SCAN", "starting_structure": "a calculated one from the Alexandria database"}, "ground_state": {"method": "r²SCAN", "program": "dft", "energy_above_hull_meV_per_atom": 16, "magnetic_order": "none"}, "notes_on_the_results": {"notes": ["The remaining notes are on the crystal's structure and ground state.", "At its size, the gap in r²SCAN is typically 20 to 40% too narrow, by our tests, and can be under half the real one."]}, "run_times": {"this_property": ["r²SCAN single point with band energies, 6 runs (22 atoms, 80 k-points): from 20 s (bands at 54 k-points) to 45 s (bands at 320 k-points) on 16 vCPUs (AMD EPYC), summing to 3.6 min.", "BoltzTraP2, band interpolation and Boltzmann transport (22 atoms, 6 bands, 691 irreducible k-points): 17 s on 4 vCPUs (AMD EPYC).", "Together these used 59 vCPU-minutes."]}}